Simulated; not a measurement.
{"formula": "Hf6Ru5Ir", "space_group": "Immm", "property": "Bader charges", "method": {"name": "r²SCAN, with Bader's analysis of the density", "program": "our DFT code", "known_error": "In our tests on over 100 crystals, our DFT code's and VASP's mean charges of an element differed by 0.01 e in the median, and by about 0.3 e at most, in perchlorates, where our DFT code's match a calculation with all the electrons."}, "notes": ["Sites are numbered by element in the order of the structure's list, and are given only where an element's atoms differ by 0.05 e or more.", "A Bader charge is not an oxidation state: in a salt it's usually smaller, and in an alloy it also counts how the atoms share the space.", "Our own script averages the atoms' charges, and gives any maximum of the density on a bond between two like atoms of a non-metal or metalloid to those atoms.", "Electrons between the atoms, as in an electride, count as an atom's unless the density has a maximum there.", "The values leave out spin–orbit coupling."], "structure": {"cell": {"a": 4.565, "b": 6.492, "c": 13.695}, "sites": [["Hf", "4g", 0, 0.2475, 0], ["Hf", "8l", 0, 0.2512, 0.3326], ["Ru", "2b", 0, 0.5, 0.5], ["Ru", "4i", 0, 0, 0.1668], ["Ru", "4j", 0.5, 0, 0.3339], ["Ir", "2c", 0.5, 0.5, 0]], "relaxed_in": "r²SCAN", "starting_structure": "a calculated one from the Alexandria database"}, "values": {"mean_charges_e": {"Hf": 1.6, "Ru": -1.52, "Ir": -2.04}, "charges_of_unlike_sites_e": {"Ru1": -1.48, "Ru2": -1.58, "Ru3": -1.47}, "mean_basin_volumes_Å3": {"Hf": 12.7, "Ru": 20.7, "Ir": 23.2}}, "ground_state": {"method": "r²SCAN", "program": "our DFT code", "energy_above_hull_meV_per_atom": 16, "magnetic_order": "none"}, "run_times": {"this_property": ["Our DFT code, r²SCAN single point with Bader charges (12 atoms, 480 k-points): 25 s on 16 vCPUs (AMD EPYC)."]}}